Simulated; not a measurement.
{"formula": "InGaAl2O6", "space_group": "C2/c", "property": "Bader charges", "method": {"name": "r²SCAN, with Bader's analysis of the density", "program": "our DFT code", "known_error": "In our tests on over 100 crystals, our DFT code's and VASP's mean charges of an element differed by 0.01 e in the median, and by about 0.3 e at most, in perchlorates, where our DFT code's match a calculation with all the electrons."}, "notes": ["Sites are numbered by element in the order of the structure's list, and are given only where an element's atoms differ by 0.05 e or more.", "A Bader charge is not an oxidation state: in a salt it's usually smaller, and in an alloy it also counts how the atoms share the space.", "Our own script averages the atoms' charges, and gives any maximum of the density on a bond between two like atoms of a non-metal or metalloid to those atoms.", "The remaining notes are on the crystal's structure and ground state.", "The gap of an oxide of Zn, Cd, In or tetravalent Sn in r²SCAN is often half the real one."], "structure": {"cell": {"a": 8.796, "b": 10.137, "c": 5.746, "beta": 115.26}, "sites": [["In", "4e", 0, 0.1039, 0.25], ["Ga", "4e", 0, 0.8022, 0.25], ["Al", "8f", 0.1332, 0.4234, 0.1808], ["O", "8f", 0.109, 0.252, 0.0839], ["O", "8f", 0.1161, 0.4431, 0.4733], ["O", "8f", 0.1305, 0.073, 0.6706]], "relaxed_in": "r²SCAN", "starting_structure": "a calculated one from the Alexandria database"}, "values": {"mean_charges_e": {"In": 1.99, "Ga": 1.92, "Al": 2.58, "O": -1.51}, "charges_of_unlike_sites_e": {"O1": -1.41, "O2": -1.71, "O3": -1.41}, "mean_basin_volumes_Å3": {"In": 12.5, "Ga": 9.3, "Al": 3.3, "O": 14.6}}, "ground_state": {"method": "r²SCAN", "program": "our DFT code", "energy_above_hull_meV_per_atom": 104, "magnetic_order": "none"}, "run_times": {"this_property": ["Our DFT code, r²SCAN single point with Bader charges (20 atoms, 175 k-points): 10 s on 16 vCPUs (AMD EPYC)."]}}